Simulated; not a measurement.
{"material": "amorphous Al₀.₅Ho₀.₅O₁.₂₉N₀.₁₄ on 4H-SiC", "family": "amorphous insulators on GaN and silicon carbide", "design": {"channel": "4H-SiC", "host": "Ho", "guest": "Al", "share": 0.5, "nitrogen": 0.1}, "what": "one periodic stack of amorphous Al₀.₅Ho₀.₅O₁.₂₉N₀.₁₄ and 4H-SiC(0001), with two interfaces", "formula": "Al22Ho22C120H24N8O66Si120", "method": "Quenched from the melt with the learned potential PET-MAD, and partly relaxed in r²SCAN (our DFT code) with the channel's inner planes held. The barriers use this stack's line-up, HSE06 edges for the channel, and dielectric-dependent PBE0 edges for the vibrating glass. The channel is two mirrored halves, whose backs are capped with hydrogen and face each other across a gap.", "check_against_measurements": {"summary": "Barriers for holes were compared with 18 photoemission values from three groups, mostly of simple oxides on GaN. A change of insulator within one group's values was 0.63 eV off, against 1.03 eV for predicting no change, but among the metal oxides alone it was hardly better than predicting no change. Barriers for electrons failed the same check (1.6 eV off, no better than no change), and oxynitrides, the interface's own dipole and the other properties are unchecked.", "properties": {"barrier for holes": {"bar": "missed, with an error in a change of 0.63 eV, where 0.5 was allowed and predicting no change gives 1.03", "least_change_taken_as_resolved": "0.65 eV"}}, "failed": {"barrier for electrons": "an error in a change of 1.63 eV, against a bar of 0.50 and 1.60 for predicting no change"}}, "known_limit": "Against 12 measured cases on GaN and SiC, ten of this method's conduction edges were within about 0.8 eV, as often high as low. MgO's was about 3 eV too low, and that of an oxide of Al and Ti 1.5 eV too high. So a change in the barrier for electrons between insulators was no better than predicting none. Where our DFT code holds a lanthanide's 4f shell in the core, it uses pslibrary's PAW files with an added f projector. That projector was set by agreement with VASP, so a repeat in VASP isn't wholly independent.", "caveats": ["The learned potential treated Ho as Y. DFT has Ho with its 4f shell in the core, so the edges leave out any 4f levels.", "By our own rule, a cell is partly crystallised if its cations' strongest Bragg peak is over half a perfect crystal's. Glassy ones have 0.15 to 0.4 of it, and some lie between.", "The hybrid's gaps of these glasses can miss those of real films by about 2 eV either way. Silica's is 9.9 eV against a measured 8.9 (Afanas'ev and Stesmans, 2000), and MgO's barriers on GaN are 2.3 eV for holes and 0.1 for electrons, against a measured 1.2 and 2.8 (Supardan and colleagues, 2019)."], "against_photoemission": "This very pair wasn't compared. In the check's Al₂O₃ on 4H-SiC, the insulator's conduction edge over the channel's valence edge is 0.82 eV below one group's measured value, and the barrier for holes is 0.71 eV above one group's measured value. In the check's Al₂Hf₂O₇ on 4H-SiC, the insulator's conduction edge over the channel's valence edge is 0.24 eV below one group's measured value, and the barrier for holes is 1.01 eV above one group's measured value. Nitrogen moves the valence edge, and this design may miss by another amount.", "quench_ps": 13.8, "partly_crystallised": false, "strongest_bragg_peak_of_the_cations": 0.256, "barriers_ev": {"electrons": 0.327, "holes": 1.851}, "r2scan_gap_at_one_k_point_ev": 2.893, "largest_force_left_ev_angstrom": 0.107, "structure_from_learned_potential": {"lattice_angstrom": [[9.228, 5.328, 0.0], [-9.228, 5.328, 0.0], [0.0, 0.0, 45.438]], "sites_fractional": [["Si", 0.0047, 0.5001, 0.6039], ["Si", 0.1704, 0.8329, 0.6031], ["Si", 0.9973, 0.0013, 0.6024], ["Si", 0.1673, 0.3311, 0.604], ["Si", 0.3339, 0.6652, 0.6035], ["Si", 0.3302, 0.1647, 0.605], ["Si", 0.5037, 0.5047, 0.6025], ["Si", 0.6701, 0.8345, 0.6016], ["Si", 0.5077, 0.007, 0.6027], ["Si", 0.6706, 0.3384, 0.6054], ["Si", 0.8362, 0.6698, 0.6018], ["Si", 0.8316, 0.169, 0.603], ["C", 0.169, 0.6666, 0.5894], ["C", 0.3366, 0.0016, 0.5902], ["C", 0.1669, 0.1659, 0.5896], ["C", 0.3343, 0.5, 0.5897], ["C", 0.5008, 0.8347, 0.5901], ["C", 0.4998, 0.3338, 0.591], ["C", 0.6693, 0.6682, 0.588], ["C", 0.8329, 0.003, 0.5886], ["C", 0.6688, 0.1724, 0.5889], ["C", 0.8375, 0.5024, 0.59], ["C", 0.0039, 0.8359, 0.5895], ["C", 0.0015, 0.3332, 0.5899], ["Si", 0.1668, 0.6664, 0.5478], ["Si", 0.334, 0.0007, 0.5481], ["Si", 0.1669, 0.1667, 0.548], ["Si", 0.3332, 0.4998, 0.5479], ["Si", 0.4998, 0.8335, 0.5479], ["Si", 0.4998, 0.333, 0.5485], ["Si", 0.667, 0.6666, 0.547], ["Si", 0.8334, 0.0009, 0.5474], ["Si", 0.6669, 0.168, 0.5477], ["Si", 0.8339, 0.4999, 0.5481], ["Si", 0.0009, 0.8338, 0.5477], ["Si", 0.0001, 0.3332, 0.5481], ["C", 0.1667, 0.5, 0.534], ["C", 0.3333, 0.8333, 0.534], ["C", 0.1667, 1.0, 0.534], ["C", 0.3333, 0.3333, 0.534], ["C", 0.5, 0.6667, 0.534], ["C", 0.5, 0.1667, 0.534], ["C", 0.6667, 0.5, 0.534], ["C", 0.8333, 0.8333, 0.534], ["C", 0.6667, 1.0, 0.534], ["C", 0.8333, 0.3333, 0.534], ["C", 0.0, 0.6667, 0.534], ["C", 0.0, 0.1667, 0.534], ["Si", 0.1667, 0.5, 0.4923], ["Si", 0.3333, 0.8333, 0.4923], ["Si", 0.1667, 1.0, 0.4923], ["Si", 0.3333, 0.3333, 0.4923], ["Si", 0.5, 0.6667, 0.4923], ["Si", 0.5, 0.1667, 0.4923], ["Si", 0.6667, 0.5, 0.4923], ["Si", 0.8333, 0.8333, 0.4923], ["Si", 0.6667, 1.0, 0.4923], ["Si", 0.8333, 0.3333, 0.4923], ["Si", 0.0, 0.6667, 0.4923], ["Si", 0.0, 0.1667, 0.4923], ["C", 0.1667, 0.6667, 0.4784], ["C", 0.3333, 0.0, 0.4784], ["C", 0.1667, 0.1667, 0.4784], ["C", 0.3333, 0.5, 0.4784], ["C", 0.5, 0.8333, 0.4784], ["C", 0.5, 0.3333, 0.4784], ["C", 0.6667, 0.6667, 0.4784], ["C", 0.8333, 0.0, 0.4784], ["C", 0.6667, 0.1667, 0.4784], ["C", 0.8333, 0.5, 0.4784], ["C", 0.0, 0.8333, 0.4784], ["C", 0.0, 0.3333, 0.4784], ["Si", 0.1667, 0.6667, 0.4369], ["Si", 0.3333, 0.0, 0.4369], ["Si", 0.1667, 0.1667, 0.4369], ["Si", 0.3333, 0.5, 0.4369], ["Si", 0.5, 0.8333, 0.4369], ["Si", 0.5, 0.3333, 0.4369], ["Si", 0.6667, 0.6667, 0.4369], ["Si", 0.8333, 0.0, 0.4369], ["Si", 0.6667, 0.1667, 0.4369], ["Si", 0.8333, 0.5, 0.4369], ["Si", 0.0, 0.8333, 0.4369], ["Si", 0.0, 0.3333, 0.4369], ["C", 1.0, 0.5, 0.4231], ["C", 0.1667, 0.8333, 0.4231], ["C", 0.0, 0.0, 0.4231], ["C", 0.1667, 0.3333, 0.4231], ["C", 0.3333, 0.6667, 0.4231], ["C", 0.3333, 0.1667, 0.4231], ["C", 0.5, 0.5, 0.4231], ["C", 0.6667, 0.8333, 0.4231], ["C", 0.5, 1.0, 0.4231], ["C", 0.6667, 0.3333, 0.4231], ["C", 0.8333, 0.6667, 0.4231], ["C", 0.8333, 0.1667, 0.4231], ["Si", 1.0, 0.5, 0.3815], ["Si", 0.1667, 0.8333, 0.3815], ["Si", 0.0, 0.0, 0.3815], ["Si", 0.1667, 0.3333, 0.3815], ["Si", 0.3333, 0.6667, 0.3815], ["Si", 0.3333, 0.1667, 0.3815], ["Si", 0.5, 0.5, 0.3815], ["Si", 0.6667, 0.8333, 0.3815], ["Si", 0.5, 1.0, 0.3815], ["Si", 0.6667, 0.3333, 0.3815], ["Si", 0.8333, 0.6667, 0.3815], ["Si", 0.8333, 0.1667, 0.3815], ["C", 0.1667, 0.6667, 0.3676], ["C", 0.3333, 0.0, 0.3676], ["C", 0.1667, 0.1667, 0.3676], ["C", 0.3333, 0.5, 0.3676], ["C", 0.5, 0.8333, 0.3676], ["C", 0.5, 0.3333, 0.3676], ["C", 0.6667, 0.6667, 0.3676], ["C", 0.8333, 0.0, 0.3676], ["C", 0.6667, 0.1667, 0.3676], ["C", 0.8333, 0.5, 0.3676], ["C", 0.0, 0.8333, 0.3676], ["C", 0.0, 0.3333, 0.3676], ["H", 0.1667, 0.6667, 0.344], ["H", 0.3333, 0.0, 0.344], ["H", 0.1667, 0.1667, 0.344], ["H", 0.3333, 0.5, 0.344], ["H", 0.5, 0.8333, 0.344], ["H", 0.5, 0.3333, 0.344], ["H", 0.6667, 0.6667, 0.344], ["H", 0.8333, 0.0, 0.344], ["H", 0.6667, 0.1667, 0.344], ["H", 0.8333, 0.5, 0.344], ["H", 0.0, 0.8333, 0.344], ["H", 0.0, 0.3333, 0.344], ["Si", 0.0018, 0.5024, 0.9981], ["Si", 0.1654, 0.8343, 0.998], ["Si", 0.0015, 0.0082, 0.0008], ["Si", 0.1671, 0.3355, 0.0006], ["Si", 0.3365, 0.6688, 0.9987], ["Si", 0.3331, 0.1675, 0.0012], ["Si", 0.4957, 0.5006, 0.0014], ["Si", 0.6696, 0.8378, 0.0005], ["Si", 0.4988, 0.9978, 0.9976], ["Si", 0.6646, 0.337, 0.0019], ["Si", 0.8258, 0.6636, 0.999], ["Si", 0.8315, 0.1745, 0.9985], ["C", 0.1683, 0.6694, 0.0123], ["C", 0.3327, 0.9993, 0.0129], ["C", 0.1683, 0.1702, 0.0147], ["C", 0.3304, 0.5017, 0.0145], ["C", 0.5007, 0.8347, 0.0132], ["C", 0.4978, 0.3352, 0.0149], ["C", 0.6642, 0.6681, 0.0139], ["C", 0.8339, 0.0065, 0.0139], ["C", 0.6639, 0.1673, 0.0135], ["C", 0.8351, 0.5026, 0.0137], ["C", 0.9974, 0.8348, 0.0119], ["C", 0.0002, 0.3358, 0.0129], ["Si", 0.167, 0.6672, 0.0546], ["Si", 0.3334, 0.9994, 0.0549], ["Si", 0.1669, 0.1673, 0.0559], ["Si", 0.3325, 0.5005, 0.0557], ["Si", 0.4999, 0.8337, 0.055], ["Si", 0.4995, 0.3334, 0.056], ["Si", 0.6665, 0.6671, 0.0555], ["Si", 0.8333, 0.0015, 0.0554], ["Si", 0.6661, 0.1661, 0.0551], ["Si", 0.8343, 0.5007, 0.0552], ["Si", 0.9995, 0.8333, 0.0546], ["Si", 0.9997, 0.3337, 0.055], ["C", 0.1667, 0.5, 0.0691], ["C", 0.3333, 0.8333, 0.0691], ["C", 0.1667, 1.0, 0.0691], ["C", 0.3333, 0.3333, 0.0691], ["C", 0.5, 0.6667, 0.0691], ["C", 0.5, 0.1667, 0.0691], ["C", 0.6667, 0.5, 0.0691], ["C", 0.8333, 0.8333, 0.0691], ["C", 0.6667, 1.0, 0.0691], ["C", 0.8333, 0.3333, 0.0691], ["C", 0.0, 0.6667, 0.0691], ["C", 0.0, 0.1667, 0.0691], ["Si", 0.1667, 0.5, 0.1108], ["Si", 0.3333, 0.8333, 0.1108], ["Si", 0.1667, 1.0, 0.1108], ["Si", 0.3333, 0.3333, 0.1108], ["Si", 0.5, 0.6667, 0.1108], ["Si", 0.5, 0.1667, 0.1108], ["Si", 0.6667, 0.5, 0.1108], ["Si", 0.8333, 0.8333, 0.1108], ["Si", 0.6667, 1.0, 0.1108], ["Si", 0.8333, 0.3333, 0.1108], ["Si", 0.0, 0.6667, 0.1108], ["Si", 0.0, 0.1667, 0.1108], ["C", 0.1667, 0.6667, 0.1247], ["C", 0.3333, 0.0, 0.1247], ["C", 0.1667, 0.1667, 0.1247], ["C", 0.3333, 0.5, 0.1247], ["C", 0.5, 0.8333, 0.1247], ["C", 0.5, 0.3333, 0.1247], ["C", 0.6667, 0.6667, 0.1247], ["C", 0.8333, 0.0, 0.1247], ["C", 0.6667, 0.1667, 0.1247], ["C", 0.8333, 0.5, 0.1247], ["C", 0.0, 0.8333, 0.1247], ["C", 0.0, 0.3333, 0.1247], ["Si", 0.1667, 0.6667, 0.1663], ["Si", 0.3333, 0.0, 0.1663], ["Si", 0.1667, 0.1667, 0.1663], ["Si", 0.3333, 0.5, 0.1663], ["Si", 0.5, 0.8333, 0.1663], ["Si", 0.5, 0.3333, 0.1663], ["Si", 0.6667, 0.6667, 0.1663], ["Si", 0.8333, 0.0, 0.1663], ["Si", 0.6667, 0.1667, 0.1663], ["Si", 0.8333, 0.5, 0.1663], ["Si", 0.0, 0.8333, 0.1663], ["Si", 0.0, 0.3333, 0.1663], ["C", 1.0, 0.5, 0.18], ["C", 0.1667, 0.8333, 0.18], ["C", 0.0, 0.0, 0.18], ["C", 0.1667, 0.3333, 0.18], ["C", 0.3333, 0.6667, 0.18], ["C", 0.3333, 0.1667, 0.18], ["C", 0.5, 0.5, 0.18], ["C", 0.6667, 0.8333, 0.18], ["C", 0.5, 1.0, 0.18], ["C", 0.6667, 0.3333, 0.18], ["C", 0.8333, 0.6667, 0.18], ["C", 0.8333, 0.1667, 0.18], ["Si", 1.0, 0.5, 0.2217], ["Si", 0.1667, 0.8333, 0.2217], ["Si", 0.0, 0.0, 0.2217], ["Si", 0.1667, 0.3333, 0.2217], ["Si", 0.3333, 0.6667, 0.2217], ["Si", 0.3333, 0.1667, 0.2217], ["Si", 0.5, 0.5, 0.2217], ["Si", 0.6667, 0.8333, 0.2217], ["Si", 0.5, 1.0, 0.2217], ["Si", 0.6667, 0.3333, 0.2217], ["Si", 0.8333, 0.6667, 0.2217], ["Si", 0.8333, 0.1667, 0.2217], ["C", 0.1667, 0.6667, 0.2355], ["C", 0.3333, 0.0, 0.2355], ["C", 0.1667, 0.1667, 0.2355], ["C", 0.3333, 0.5, 0.2355], ["C", 0.5, 0.8333, 0.2355], ["C", 0.5, 0.3333, 0.2355], ["C", 0.6667, 0.6667, 0.2355], ["C", 0.8333, 0.0, 0.2355], ["C", 0.6667, 0.1667, 0.2355], ["C", 0.8333, 0.5, 0.2355], ["C", 0.0, 0.8333, 0.2355], ["C", 0.0, 0.3333, 0.2355], ["H", 0.1667, 0.6667, 0.2591], ["H", 0.3333, 0.0, 0.2591], ["H", 0.1667, 0.1667, 0.2591], ["H", 0.3333, 0.5, 0.2591], ["H", 0.5, 0.8333, 0.2591], ["H", 0.5, 0.3333, 0.2591], ["H", 0.6667, 0.6667, 0.2591], ["H", 0.8333, 0.0, 0.2591], ["H", 0.6667, 0.1667, 0.2591], ["H", 0.8333, 0.5, 0.2591], ["H", 0.0, 0.8333, 0.2591], ["H", 0.0, 0.3333, 0.2591], ["Al", 0.5481, 0.2592, 0.8203], ["Ho", 0.1189, 0.7515, 0.7286], ["O", 0.6936, 0.8577, 0.9644], ["Ho", 0.872, 0.5345, 0.6702], ["O", 0.2625, 0.9188, 0.699], ["O", 0.4814, 0.6084, 0.9152], ["O", 0.0216, 0.87, 0.7455], ["O", 0.3509, 0.433, 0.7701], ["Ho", 0.1828, 0.4797, 0.6711], ["Ho", 0.3008, 0.4328, 0.8201], ["O", 0.3284, 0.661, 0.6403], ["O", 0.5228, 0.1737, 0.6893], ["O", 0.301, 0.9759, 0.8844], ["N", 0.6763, 0.3419, 0.6432], ["O", 0.9102, 0.7634, 0.9021], ["O", 0.6789, 0.8257, 0.6374], ["Al", 0.6486, 0.1803, 0.9487], ["O", 0.1221, 0.337, 0.727], ["O", 0.6749, 0.5441, 0.688], ["O", 0.048, 0.0221, 0.8641], ["Al", 0.3359, 0.2445, 0.7788], ["O", 0.3378, 0.65, 0.8099], ["O", 0.3716, 0.7139, 0.7037], ["Ho", 0.3275, 0.0066, 0.932], ["Ho", 0.5426, 0.8244, 0.9265], ["O", 0.7841, 0.0052, 0.8423], ["O", 0.1378, 0.0523, 0.9175], ["O", 0.6393, 0.4489, 0.8782], ["O", 0.8158, 0.8471, 0.7805], ["N", 0.341, 0.3325, 0.9149], ["Ho", 0.5547, 0.8057, 0.837], ["O", 0.9089, 0.1302, 0.7923], ["Ho", 0.8836, 0.2591, 0.8303], ["O", 0.316, 0.1548, 0.6413], ["Ho", 0.3974, 0.6923, 0.7634], ["Al", 0.7493, 0.1624, 0.7324], ["O", 0.532, 0.1873, 0.8555], ["N", 0.2945, 0.2028, 0.7392], ["O", 0.0122, 0.7973, 0.8113], ["O", 0.0179, 0.5027, 0.6401], ["O", 0.5788, 0.8998, 0.7881], ["Al", 0.7599, 0.9757, 0.7764], ["O", 0.5918, 0.1006, 0.7534], ["O", 0.5688, 0.2078, 0.916], ["O", 0.8, 0.0299, 0.7391], ["O", 0.5658, 0.6739, 0.7406], ["Ho", 0.826, 0.0131, 0.6709], ["O", 0.4066, 0.9287, 0.8248], ["Al", 0.6594, 0.1813, 0.6618], ["O", 0.3195, 0.1633, 0.965], ["Ho", 0.9705, 0.3543, 0.9222], ["O", 0.9927, 0.4839, 0.8081], ["O", 0.17, 0.3321, 0.6397], ["O", 0.8297, 0.6751, 0.6383], ["O", 0.1474, 0.5939, 0.7579], ["Ho", 0.166, 0.7198, 0.8055], ["O", 0.3546, 0.6617, 0.9627], ["O", 0.0072, 0.0434, 0.9649], ["Al", 0.8436, 0.0195, 0.9488], ["Ho", 0.2695, 0.171, 0.8763], ["Al", 0.7498, 0.047, 0.8794], ["O", 0.4784, 0.4923, 0.9658], ["O", 0.5271, 0.0192, 0.6398], ["Ho", 0.9866, 0.998, 0.8204], ["Ho", 0.5941, 0.4541, 0.9289], ["O", 0.3813, 0.4671, 0.6984], ["O", 0.7181, 0.2983, 0.8071], ["N", 0.8231, 0.1781, 0.9594], ["N", 0.8216, 0.2466, 0.8771], ["O", 0.9819, 0.9975, 0.6382], ["O", 0.8117, 0.5721, 0.7716], ["O", 0.0074, 0.5027, 0.9623], ["O", 0.5217, 0.5254, 0.6389], ["O", 0.8026, 0.6437, 0.9634], ["Al", 0.9645, 0.9423, 0.8981], ["O", 0.4372, 0.1569, 0.7899], ["Al", 0.0436, 0.441, 0.7357], ["Ho", 0.7927, 0.7232, 0.7281], ["O", 0.3205, 0.8726, 0.7653], ["Al", 0.8457, 0.4312, 0.7825], ["Al", 0.3303, 0.473, 0.8892], ["O", 0.2046, 0.4926, 0.913], ["Al", 0.5022, 0.6591, 0.7049], ["N", 0.5024, 0.9978, 0.9595], ["Al", 0.832, 0.7058, 0.7981], ["Al", 0.3027, 0.3742, 0.7323], ["Ho", 0.0388, 0.0804, 0.7429], ["Al", 0.3351, 0.5023, 0.943], ["O", 0.9608, 0.7407, 0.6943], ["N", 0.5461, 0.9177, 0.8796], ["O", 0.1802, 0.3373, 0.9632], ["Ho", 0.1112, 0.9566, 0.6697], ["O", 0.6742, 0.7788, 0.6889], ["Ho", 0.4841, 0.3395, 0.6692], ["O", 0.1925, 0.1859, 0.8037], ["O", 0.4606, 0.5755, 0.8576], ["O", 0.6516, 0.3314, 0.9661], ["Ho", 0.9674, 0.6642, 0.9339], ["Al", 0.6947, 0.314, 0.8866], ["Al", 0.2045, 0.2008, 0.9424], ["O", 0.4906, 0.387, 0.8233], ["O", 0.7575, 0.1643, 0.6934], ["Al", 0.5987, 0.5308, 0.8498], ["O", 0.8114, 0.1631, 0.639], ["N", 0.8259, 0.9919, 0.9098], ["Ho", 0.3646, 0.8497, 0.6665], ["O", 0.1794, 0.8324, 0.6395], ["O", 0.1623, 0.8336, 0.9615], ["O", 0.8643, 0.3408, 0.7496], ["O", 0.0053, 0.0428, 0.697], ["O", 0.0361, 0.5239, 0.7024], ["Al", 0.4758, 0.9999, 0.7868], ["Ho", 0.409, 0.0845, 0.7294], ["Al", 0.6792, 0.6723, 0.6572], ["O", 0.2056, 0.3426, 0.8612], ["O", 0.7132, 0.6771, 0.8277], ["O", 0.8284, 0.4455, 0.9146], ["Al", 0.4441, 0.9962, 0.8627]]}, "structure_after_r2scan": {"lattice_angstrom": [[9.228, 5.328, 0.0], [-9.228, 5.328, 0.0], [0.0, 0.0, 45.438]], "sites_fractional": [["Si", 0.0047, 0.5, 0.6041], ["Si", 0.1699, 0.8324, 0.6034], ["Si", 0.9985, 0.0007, 0.603], ["Si", 0.167, 0.3307, 0.6043], ["Si", 0.3331, 0.6645, 0.6031], ["Si", 0.3299, 0.1637, 0.6055], ["Si", 0.5022, 0.5028, 0.6025], ["Si", 0.6697, 0.8327, 0.6012], ["Si", 0.507, 0.0047, 0.6027], ["Si", 0.6701, 0.3359, 0.6058], ["Si", 0.8359, 0.6685, 0.6019], ["Si", 0.8317, 0.1679, 0.6033], ["C", 0.1684, 0.6665, 0.5893], ["C", 0.3364, 0.0008, 0.5905], ["C", 0.1669, 0.1655, 0.5899], ["C", 0.3338, 0.4992, 0.5897], ["C", 0.5009, 0.8336, 0.59], ["C", 0.4997, 0.3325, 0.5912], ["C", 0.6687, 0.6662, 0.5879], ["C", 0.8338, 0.0021, 0.5889], ["C", 0.6684, 0.1705, 0.5891], ["C", 0.8368, 0.501, 0.5903], ["C", 0.0035, 0.8351, 0.5898], ["C", 0.0011, 0.3326, 0.5901], ["Si", 0.1666, 0.6664, 0.5478], ["Si", 0.3339, 0.0005, 0.5482], ["Si", 0.1668, 0.1666, 0.5482], ["Si", 0.333, 0.4995, 0.5479], ["Si", 0.4997, 0.8333, 0.5478], ["Si", 0.4997, 0.3326, 0.5487], ["Si", 0.6669, 0.6662, 0.5471], ["Si", 0.8337, 0.0009, 0.5476], ["Si", 0.6669, 0.1678, 0.5478], ["Si", 0.8338, 0.4996, 0.5483], ["Si", 0.0009, 0.8337, 0.5479], ["Si", 0.0, 0.333, 0.5482], ["C", 0.1667, 0.5, 0.534], ["C", 0.3333, 0.8333, 0.534], ["C", 0.1667, 1.0, 0.534], ["C", 0.3333, 0.3333, 0.534], ["C", 0.5, 0.6667, 0.534], ["C", 0.5, 0.1667, 0.534], ["C", 0.6667, 0.5, 0.534], ["C", 0.8333, 0.8333, 0.534], ["C", 0.6667, 1.0, 0.534], ["C", 0.8333, 0.3333, 0.534], ["C", 0.0, 0.6667, 0.534], ["C", 0.0, 0.1667, 0.534], ["Si", 0.1667, 0.5, 0.4923], ["Si", 0.3333, 0.8333, 0.4923], ["Si", 0.1667, 1.0, 0.4923], ["Si", 0.3333, 0.3333, 0.4923], ["Si", 0.5, 0.6667, 0.4923], ["Si", 0.5, 0.1667, 0.4923], ["Si", 0.6667, 0.5, 0.4923], ["Si", 0.8333, 0.8333, 0.4923], ["Si", 0.6667, 1.0, 0.4923], ["Si", 0.8333, 0.3333, 0.4923], ["Si", 0.0, 0.6667, 0.4923], ["Si", 0.0, 0.1667, 0.4923], ["C", 0.1667, 0.6667, 0.4784], ["C", 0.3333, 0.0, 0.4784], ["C", 0.1667, 0.1667, 0.4784], ["C", 0.3333, 0.5, 0.4784], ["C", 0.5, 0.8333, 0.4784], ["C", 0.5, 0.3333, 0.4784], ["C", 0.6667, 0.6667, 0.4784], ["C", 0.8333, 0.0, 0.4784], ["C", 0.6667, 0.1667, 0.4784], ["C", 0.8333, 0.5, 0.4784], ["C", 0.0, 0.8333, 0.4784], ["C", 0.0, 0.3333, 0.4784], ["Si", 0.1667, 0.6667, 0.4369], ["Si", 0.3333, 0.0, 0.4369], ["Si", 0.1667, 0.1667, 0.4369], ["Si", 0.3333, 0.5, 0.4369], ["Si", 0.5, 0.8333, 0.4369], ["Si", 0.5, 0.3333, 0.4369], ["Si", 0.6667, 0.6667, 0.4369], ["Si", 0.8333, 0.0, 0.4369], ["Si", 0.6667, 0.1667, 0.4369], ["Si", 0.8333, 0.5, 0.4369], ["Si", 0.0, 0.8333, 0.4369], ["Si", 0.0, 0.3333, 0.4369], ["C", 1.0, 0.5, 0.4231], ["C", 0.1667, 0.8333, 0.4231], ["C", 0.0, 0.0, 0.4231], ["C", 0.1667, 0.3333, 0.4231], ["C", 0.3333, 0.6667, 0.4231], ["C", 0.3333, 0.1667, 0.4231], ["C", 0.5, 0.5, 0.4231], ["C", 0.6667, 0.8333, 0.4231], ["C", 0.5, 1.0, 0.4231], ["C", 0.6667, 0.3333, 0.4231], ["C", 0.8333, 0.6667, 0.4231], ["C", 0.8333, 0.1667, 0.4231], ["Si", 1.0, 0.5, 0.3815], ["Si", 0.1667, 0.8333, 0.3815], ["Si", 0.0, 0.0, 0.3815], ["Si", 0.1667, 0.3333, 0.3815], ["Si", 0.3333, 0.6667, 0.3815], ["Si", 0.3333, 0.1667, 0.3815], ["Si", 0.5, 0.5, 0.3815], ["Si", 0.6667, 0.8333, 0.3815], ["Si", 0.5, 1.0, 0.3815], ["Si", 0.6667, 0.3333, 0.3815], ["Si", 0.8333, 0.6667, 0.3815], ["Si", 0.8333, 0.1667, 0.3815], ["C", 0.1667, 0.6667, 0.3676], ["C", 0.3333, 0.0, 0.3676], ["C", 0.1667, 0.1667, 0.3676], ["C", 0.3333, 0.5, 0.3676], ["C", 0.5, 0.8333, 0.3676], ["C", 0.5, 0.3333, 0.3676], ["C", 0.6667, 0.6667, 0.3676], ["C", 0.8333, 0.0, 0.3676], ["C", 0.6667, 0.1667, 0.3676], ["C", 0.8333, 0.5, 0.3676], ["C", 0.0, 0.8333, 0.3676], ["C", 0.0, 0.3333, 0.3676], ["H", 0.1667, 0.6667, 0.344], ["H", 0.3333, 0.0, 0.344], ["H", 0.1667, 0.1667, 0.344], ["H", 0.3333, 0.5, 0.344], ["H", 0.5, 0.8333, 0.344], ["H", 0.5, 0.3333, 0.344], ["H", 0.6667, 0.6667, 0.344], ["H", 0.8333, 0.0, 0.344], ["H", 0.6667, 0.1667, 0.344], ["H", 0.8333, 0.5, 0.344], ["H", 0.0, 0.8333, 0.344], ["H", 0.0, 0.3333, 0.344], ["Si", 0.0005, 0.4988, 0.998], ["Si", 0.1637, 0.8307, 0.9979], ["Si", 0.0004, 0.005, 0.0008], ["Si", 0.1661, 0.3322, 0.0007], ["Si", 0.3353, 0.665, 0.9987], ["Si", 0.3315, 0.1639, 0.0012], ["Si", 0.4948, 0.497, 0.001], ["Si", 0.6679, 0.8338, 0.0008], ["Si", 0.4965, 0.9937, 0.9977], ["Si", 0.6633, 0.3339, 0.0016], ["Si", 0.8249, 0.6606, 0.9989], ["Si", 0.8302, 0.171, 0.9984], ["C", 0.1672, 0.6664, 0.0121], ["C", 0.331, 0.9961, 0.0129], ["C", 0.1671, 0.1673, 0.0147], ["C", 0.3298, 0.4986, 0.0143], ["C", 0.4994, 0.8312, 0.0132], ["C", 0.4968, 0.3321, 0.0146], ["C", 0.6631, 0.6648, 0.0138], ["C", 0.8327, 0.0033, 0.0138], ["C", 0.6628, 0.1648, 0.0133], ["C", 0.8338, 0.4995, 0.0135], ["C", 0.9963, 0.8322, 0.0117], ["C", 0.9992, 0.3327, 0.0128], ["Si", 0.1669, 0.6667, 0.0544], ["Si", 0.333, 0.9988, 0.0549], ["Si", 0.1668, 0.1669, 0.0559], ["Si", 0.3324, 0.4999, 0.0556], ["Si", 0.4995, 0.833, 0.055], ["Si", 0.4993, 0.333, 0.0558], ["Si", 0.666, 0.6662, 0.0553], ["Si", 0.8331, 0.0011, 0.0553], ["Si", 0.6659, 0.1657, 0.055], ["Si", 0.834, 0.5001, 0.0551], ["Si", 0.9993, 0.8328, 0.0545], ["Si", 0.9995, 0.3332, 0.0549], ["C", 0.1667, 0.5, 0.0691], ["C", 0.3333, 0.8333, 0.0691], ["C", 0.1667, 1.0, 0.0691], ["C", 0.3333, 0.3333, 0.0691], ["C", 0.5, 0.6667, 0.0691], ["C", 0.5, 0.1667, 0.0691], ["C", 0.6667, 0.5, 0.0691], ["C", 0.8333, 0.8333, 0.0691], ["C", 0.6667, 1.0, 0.0691], ["C", 0.8333, 0.3333, 0.0691], ["C", 0.0, 0.6667, 0.0691], ["C", 0.0, 0.1667, 0.0691], ["Si", 0.1667, 0.5, 0.1108], ["Si", 0.3333, 0.8333, 0.1108], ["Si", 0.1667, 1.0, 0.1108], ["Si", 0.3333, 0.3333, 0.1108], ["Si", 0.5, 0.6667, 0.1108], ["Si", 0.5, 0.1667, 0.1108], ["Si", 0.6667, 0.5, 0.1108], ["Si", 0.8333, 0.8333, 0.1108], ["Si", 0.6667, 1.0, 0.1108], ["Si", 0.8333, 0.3333, 0.1108], ["Si", 0.0, 0.6667, 0.1108], ["Si", 0.0, 0.1667, 0.1108], ["C", 0.1667, 0.6667, 0.1247], ["C", 0.3333, 0.0, 0.1247], ["C", 0.1667, 0.1667, 0.1247], ["C", 0.3333, 0.5, 0.1247], ["C", 0.5, 0.8333, 0.1247], ["C", 0.5, 0.3333, 0.1247], ["C", 0.6667, 0.6667, 0.1247], ["C", 0.8333, 0.0, 0.1247], ["C", 0.6667, 0.1667, 0.1247], ["C", 0.8333, 0.5, 0.1247], ["C", 0.0, 0.8333, 0.1247], ["C", 0.0, 0.3333, 0.1247], ["Si", 0.1667, 0.6667, 0.1663], ["Si", 0.3333, 0.0, 0.1663], ["Si", 0.1667, 0.1667, 0.1663], ["Si", 0.3333, 0.5, 0.1663], ["Si", 0.5, 0.8333, 0.1663], ["Si", 0.5, 0.3333, 0.1663], ["Si", 0.6667, 0.6667, 0.1663], ["Si", 0.8333, 0.0, 0.1663], ["Si", 0.6667, 0.1667, 0.1663], ["Si", 0.8333, 0.5, 0.1663], ["Si", 0.0, 0.8333, 0.1663], ["Si", 0.0, 0.3333, 0.1663], ["C", 1.0, 0.5, 0.18], ["C", 0.1667, 0.8333, 0.18], ["C", 0.0, 0.0, 0.18], ["C", 0.1667, 0.3333, 0.18], ["C", 0.3333, 0.6667, 0.18], ["C", 0.3333, 0.1667, 0.18], ["C", 0.5, 0.5, 0.18], ["C", 0.6667, 0.8333, 0.18], ["C", 0.5, 1.0, 0.18], ["C", 0.6667, 0.3333, 0.18], ["C", 0.8333, 0.6667, 0.18], ["C", 0.8333, 0.1667, 0.18], ["Si", 1.0, 0.5, 0.2217], ["Si", 0.1667, 0.8333, 0.2217], ["Si", 0.0, 0.0, 0.2217], ["Si", 0.1667, 0.3333, 0.2217], ["Si", 0.3333, 0.6667, 0.2217], ["Si", 0.3333, 0.1667, 0.2217], ["Si", 0.5, 0.5, 0.2217], ["Si", 0.6667, 0.8333, 0.2217], ["Si", 0.5, 1.0, 0.2217], ["Si", 0.6667, 0.3333, 0.2217], ["Si", 0.8333, 0.6667, 0.2217], ["Si", 0.8333, 0.1667, 0.2217], ["C", 0.1667, 0.6667, 0.2355], ["C", 0.3333, 0.0, 0.2355], ["C", 0.1667, 0.1667, 0.2355], ["C", 0.3333, 0.5, 0.2355], ["C", 0.5, 0.8333, 0.2355], ["C", 0.5, 0.3333, 0.2355], ["C", 0.6667, 0.6667, 0.2355], ["C", 0.8333, 0.0, 0.2355], ["C", 0.6667, 0.1667, 0.2355], ["C", 0.8333, 0.5, 0.2355], ["C", 0.0, 0.8333, 0.2355], ["C", 0.0, 0.3333, 0.2355], ["H", 0.1667, 0.6667, 0.2591], ["H", 0.3333, 0.0, 0.2591], ["H", 0.1667, 0.1667, 0.2591], ["H", 0.3333, 0.5, 0.2591], ["H", 0.5, 0.8333, 0.2591], ["H", 0.5, 0.3333, 0.2591], ["H", 0.6667, 0.6667, 0.2591], ["H", 0.8333, 0.0, 0.2591], ["H", 0.6667, 0.1667, 0.2591], ["H", 0.8333, 0.5, 0.2591], ["H", 0.0, 0.8333, 0.2591], ["H", 0.0, 0.3333, 0.2591], ["Al", 0.5465, 0.2404, 0.82], ["Ho", 0.113, 0.7391, 0.7291], ["O", 0.6908, 0.8521, 0.9646], ["Ho", 0.8689, 0.5307, 0.6703], ["O", 0.2605, 0.908, 0.7001], ["O", 0.4764, 0.5986, 0.9148], ["O", 0.029, 0.8677, 0.7464], ["O", 0.3478, 0.4223, 0.7701], ["Ho", 0.1839, 0.4837, 0.6705], ["Ho", 0.2966, 0.4163, 0.8202], ["O", 0.3264, 0.661, 0.6397], ["O", 0.5208, 0.1697, 0.6902], ["O", 0.2984, 0.9687, 0.8851], ["N", 0.6748, 0.3364, 0.6438], ["O", 0.9104, 0.7523, 0.9014], ["O", 0.6795, 0.8221, 0.6369], ["Al", 0.6454, 0.1729, 0.9488], ["O", 0.1185, 0.3209, 0.7268], ["O", 0.6756, 0.5448, 0.6871], ["O", 0.041, 0.0122, 0.8641], ["Al", 0.3358, 0.2312, 0.7793], ["O", 0.33, 0.6312, 0.8104], ["O", 0.3599, 0.6949, 0.7009], ["Ho", 0.3253, 0.9999, 0.9326], ["Ho", 0.5394, 0.8135, 0.9273], ["O", 0.7748, 0.9846, 0.8427], ["O", 0.1318, 0.043, 0.9174], ["O", 0.6322, 0.4341, 0.8782], ["O", 0.8094, 0.8187, 0.7792], ["N", 0.3347, 0.3207, 0.9149], ["Ho", 0.5442, 0.7912, 0.8378], ["O", 0.9062, 0.1006, 0.7925], ["Ho", 0.8806, 0.2326, 0.8311], ["O", 0.3174, 0.1543, 0.6418], ["Ho", 0.3919, 0.6732, 0.7643], ["Al", 0.7427, 0.1352, 0.7327], ["O", 0.5305, 0.1743, 0.8557], ["N", 0.292, 0.1901, 0.7395], ["O", 0.0099, 0.7784, 0.8116], ["O", 0.0181, 0.5042, 0.6403], ["O", 0.573, 0.8767, 0.789], ["Al", 0.753, 0.9473, 0.7772], ["O", 0.5843, 0.0741, 0.7532], ["O", 0.565, 0.1996, 0.9162], ["O", 0.7942, 0.0037, 0.7401], ["O", 0.5641, 0.6716, 0.7399], ["Ho", 0.8207, 0.0022, 0.6692], ["O", 0.4086, 0.9153, 0.8256], ["Al", 0.6567, 0.1736, 0.6622], ["O", 0.3156, 0.1553, 0.9649], ["Ho", 0.9668, 0.3473, 0.9227], ["O", 0.9935, 0.4523, 0.8084], ["O", 0.1696, 0.3322, 0.64], ["O", 0.829, 0.6721, 0.6385], ["O", 0.1399, 0.5756, 0.7577], ["Ho", 0.152, 0.6879, 0.8037], ["O", 0.3533, 0.6553, 0.9626], ["O", 0.0061, 0.0414, 0.9648], ["Al", 0.8399, 0.0124, 0.9489], ["Ho", 0.2609, 0.1577, 0.877], ["Al", 0.7422, 0.03, 0.8799], ["O", 0.4768, 0.4851, 0.9653], ["O", 0.5255, 0.0138, 0.64], ["Ho", 0.9854, 0.9741, 0.8203], ["Ho", 0.5864, 0.4393, 0.9285], ["O", 0.3803, 0.4551, 0.6987], ["O", 0.7152, 0.2688, 0.8075], ["N", 0.82, 0.1716, 0.9592], ["N", 0.8159, 0.23, 0.8775], ["O", 0.9867, 0.9965, 0.6391], ["O", 0.8218, 0.5478, 0.774], ["O", 0.0044, 0.4961, 0.9622], ["O", 0.5183, 0.5205, 0.6389], ["O", 0.8037, 0.6402, 0.9632], ["Al", 0.9585, 0.9296, 0.8981], ["O", 0.4345, 0.1388, 0.7895], ["Al", 0.0372, 0.4237, 0.7349], ["Ho", 0.8028, 0.7537, 0.7251], ["O", 0.3141, 0.8484, 0.766], ["Al", 0.845, 0.4016, 0.7832], ["Al", 0.3248, 0.4604, 0.8891], ["O", 0.2, 0.4832, 0.9127], ["Al", 0.4966, 0.6483, 0.7045], ["N", 0.4989, 0.9915, 0.9597], ["Al", 0.8292, 0.6821, 0.7978], ["Al", 0.3009, 0.3616, 0.7323], ["Ho", 0.0394, 0.0744, 0.7452], ["Al", 0.3318, 0.4943, 0.9429], ["O", 0.964, 0.7354, 0.6946], ["N", 0.539, 0.9026, 0.8806], ["O", 0.1792, 0.3321, 0.9632], ["Ho", 0.1099, 0.9503, 0.6713], ["O", 0.6654, 0.7739, 0.6878], ["Ho", 0.4853, 0.3362, 0.6694], ["O", 0.1897, 0.1692, 0.8037], ["O", 0.4555, 0.5583, 0.857], ["O", 0.6489, 0.3253, 0.9657], ["Ho", 0.9639, 0.6554, 0.9341], ["Al", 0.6906, 0.3009, 0.8863], ["Al", 0.1972, 0.19, 0.9428], ["O", 0.4875, 0.3691, 0.822], ["O", 0.7432, 0.1367, 0.6937], ["Al", 0.594, 0.514, 0.8491], ["O", 0.8115, 0.1607, 0.6394], ["N", 0.8176, 0.9751, 0.9103], ["Ho", 0.362, 0.8458, 0.6663], ["O", 0.179, 0.8326, 0.64], ["O", 0.1586, 0.8273, 0.9613], ["O", 0.8608, 0.3134, 0.7497], ["O", 0.9758, 0.0015, 0.6999], ["O", 0.0265, 0.5081, 0.7022], ["Al", 0.4699, 0.9782, 0.787], ["Ho", 0.4074, 0.0735, 0.7298], ["Al", 0.6755, 0.6663, 0.6567], ["O", 0.2002, 0.3293, 0.8612], ["O", 0.7118, 0.6582, 0.8273], ["O", 0.8262, 0.4364, 0.9142], ["Al", 0.4397, 0.9837, 0.8634]]}, "definitions": "The barrier for holes is the channel's valence edge less the insulator's, and that for electrons is the insulator's conduction edge less the channel's. By our own rule, the glass's valence edge passes over one filled level for every 20 anions, which in oxides usually puts it 0.2 to 0.7 eV under the highest, and with nitrogen can put it further. Its conduction edge passes over up to as many empty levels that are spread over fewer than ten atoms.", "run_times": ["r²SCAN and HSE06 on the channel's crystal in our DFT code (8 atoms): 8 s on 16 vCPUs (Intel Xeon).", "melt, quench and vibrations of the glass with PET-MAD, 6 runs (107 atoms): 2,493 to 2,924 s each on 4 vCPUs (AMD EPYC).", "r²SCAN relaxation of the glass in our DFT code, 6 runs (107 atoms): 210 to 555 s each on 16 vCPUs (Intel Xeon).", "levels of the glass in our DFT code, once with HSE06 and twice with dielectric-dependent PBE0, 6 runs (107 atoms): 309 to 579 s each on 16 vCPUs (Intel Xeon).", "melt and quench of the insulator on the channel with PET-MAD, 10 runs (286 atoms): 838 to 1,569 s each on 16 vCPUs (AMD EPYC, Intel Xeon).", "r²SCAN relaxation of the stack in our DFT code, 10 runs (382 atoms): 249 to 784 s each on 16 vCPUs (Intel Xeon)."]}